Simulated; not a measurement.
{"property": "adsorption energy", "adsorbate": "Si(OEt)4", "adsorbate_name": "tetraethoxysilane", "adsorbate_formula": "C8H20O4Si", "surface": "Ru(0001), with a quarter layer of O in hcp hollows (2×2)", "series": ["Adsorption of the compounds SiX4 on Ru(0001), with a quarter layer of O in hcp hollows (2×2), changing the ligands", "Adsorption of Si(OEt)4 on metals with adsorbed O, changing the metal, with its usual cover of O", "Adsorption of Si(OEt)4 on the metals, nitrides and oxides that meet in selective deposition, changing the surface", "Adsorption of Si(OEt)4 on Ru(0001), changing how the surface is ended"], "definition": "The energy of the slab with one adsorbate, less those of the relaxed clean slab and the free adsorbate, so that a negative one means binding. It has no zero-point, thermal or spin–orbit term.", "method": "Plane-wave PAW DFT, with a dipole correction and Gaussian smearing of 0.2 eV, extrapolated to none. r²SCAN+rVV10 relaxed the slabs at a cutoff of 570 eV with a shifted 2×2 mesh, and their energies are single points with a shifted 3×3 mesh. rev-vdW-DF2 and vdW-DF2 each relaxed the lowest structure and its references again, with no search of its own (so a looser form may be lower in it) and with the slab scaled to its own lattice, at 510 eV (570 for vdW-DF2). The free adsorbate is in a box, at Γ with 0.01 eV of smearing, relaxed from a conformer that the learned potential OrbMol chose. The DFT code's cutoffs are the middle of a smooth edge, and its single points have its search for lower electronic states. The slab's runs have no spin.", "slab": "The slab was cut from the bulk crystal, with 4 atomic layers. The lowest 2 are held at the bulk's places. Its cell has 64 Ru and 4 O, and one adsorbate on one side, which is 0.99 per nm².", "search": "The learned potential PET-MAD with D3 and another learned potential proposed poses from 240 starts and 48 further moves. DFT took a few steps in 10 trials, and went on to relax 4. The search was for the whole molecule, and didn't look for its reactions, whose products may lie much lower. Starts were put in contact, so a barrier may lie between the gas and a structure here.", "known_errors": "This sort of face wasn't checked against measurements. On others r²SCAN+rVV10 mostly bound small adsorbates too strongly, with mean errors of 23% for atoms, radicals and CO on bare metals, 31% for other molecules there and 41% on bare conducting compounds. Against the RPA on its own structures, on Cu, Ru, Mo and TiN, r²SCAN+rVV10 bound molecules more strongly by 0.42 eV on average (44%, in 38 cases), and atoms and radicals by 0.45 eV (12%, in 17). rev-vdW-DF2 did so by 21% and 13%. In 70 random cases, two searches that were at least as thorough as this one differed by over 0.05 eV in five (by up to 1.2 eV, or about 50%), and in a sixth only one of them found a minimum with the molecule whole. So a lower structure is missed in a few per cent or more. In 25 cases, 1.3 to 2 times the area moved the energy by 0.02 eV on average (1%), and 0.19 at most. On ten metallic faces two more held layers moved CO's and O's energies by 0.06 eV on average (2%), and by 0.13 at most.", "adsorption_energy_eV": {"r²SCAN+rVV10": -1.61, "rev-vdW-DF2": -1.21, "vdW-DF2": -1.0}, "agreement": "The 3 functionals agree on the sign. They span 0.61 eV, or 38% of r²SCAN+rVV10's value.", "log10_of_the_desorption_rate_per_s": {"about": "Only an estimate, which takes the binding energy for the barrier. Its prefactor of 1e16 per second is assumed, and could be off by two or three powers of ten. Each 0.1 eV of error in the energy is about another, and r²SCAN+rVV10 mostly binds too strongly, so the true rate is probably higher, and may lie outside the range. A reaction may come first.", "150 °C": {"r²SCAN+rVV10": -3, "range_over_the_functionals": [-3, 4]}, "300 °C": {"r²SCAN+rVV10": 2, "range_over_the_functionals": [2, 7]}}, "in_r²SCAN+rVV10": {"geometry": {"about": "A bond here is a distance within 0.4 Å of the sum of two covalent radii, or 0.3 Å with H.", "binding": "2 of its O are each bonded to 1 Ru of the surface.", "bonds_to_the_surface": {"adsorbate O (which had bonds to 1 C and 1 Si) to surface Ru": {"ang": [2.42], "bond_index_ICOBI": [0.14]}, "adsorbate O (which had bonds to 1 C and 1 Si) to surface Ru (which had 1 O among its neighbours)": {"ang": [2.48], "bond_index_ICOBI": [0.11]}}, "height_of_its_lowest_O_over_the_outermost_O_ang": 1.26, "its_most_changed_bonds_free_and_adsorbed_ang": {"C–O": [[1.427, 1.465], [1.427, 1.447], [1.427, 1.432], [1.427, 1.424]], "Si–O": [[1.625, 1.658], [1.625, 1.639], [1.625, 1.612], [1.625, 1.621]], "C–H": [[1.091, 1.107], [1.094, 1.098], [1.092, 1.095], [1.092, 1.094]]}, "largest_move_in_the_slab_but_for_H_ang": {"O": 0.08}, "shortest_distance_to_its_periodic_images_ang": 2.65}, "parts_of_the_energy_eV": {"straining_the_slab": 0.11, "straining_the_adsorbate": 0.32, "between_its_periodic_images_without_the_slab": -0.03, "joining_the_two_in_those_shapes": -2.01}, "rVV10's_term_within_the_whole_eV": -1.06, "bader_charges_e": {"net_on_the_adsorbate's_atoms": 0.02, "at_its_closest_bonds_before_and_after": {"surface Ru": [-0.01, 0.1], "adsorbate O (which had bonds to 1 C and 1 Si)": [-1.42, -1.38], "surface Ru (which had 1 O among its neighbours)": [0.24, 0.33]}}, "dipole_of_the_free_adsorbate_debye": 0.01, "work_function_clean_and_covered_eV": [5.29, 3.53], "d_band_centre_of_the_clean_site_from_the_fermi_level_eV": {"Ru": -1.64}, "other_relaxed_structures": [{"binding": "2 of its O are each bonded to 1 Ru of the surface.", "closest_bonds": ["adsorbate O (which had bonds to 1 C and 1 Si) to surface Ru, 2.45 Å", "adsorbate O (which had bonds to 1 C and 1 Si) to surface Ru (which had 1 O among its neighbours), 2.50 Å"], "energy_from_the_same_zero_eV": -1.58}, {"binding": "Its H is near enough to the surface's Ru for a long or partial bond.", "closest_bonds": ["adsorbate H (which had bonds to 1 C) to surface Ru, 2.10 Å"], "energy_from_the_same_zero_eV": -1.58}, {"binding": "1 of its H is bonded to 1 Ru of the surface.", "closest_bonds": ["adsorbate H (which had bonds to 1 C) to surface Ru, 2.01 Å"], "energy_from_the_same_zero_eV": -1.53}], "structure": {"about": "In Å, from the slab's nearest atom, with z along the outward normal.", "cell_ang": [[10.788, 0.0, 0.0], [-5.394, 9.343, 0.0], [0.0, 0.0, 31.0]], "adsorbate": ["Si -2.00 -3.47 3.46", "C -4.78 -0.78 3.61", "C -4.49 -2.26 3.67", "O -3.13 -2.49 4.06", "H -4.13 -0.28 2.89", "H -4.63 -0.31 4.59", "H -5.82 -0.62 3.30", "H -4.68 -2.72 2.69", "H -5.14 -2.75 4.40", "C -4.18 -5.71 4.06", "C -2.97 -5.90 3.18", "O -2.60 -4.67 2.48", "H -4.46 -6.67 4.49", "H -3.99 -5.01 4.88", "H -5.03 -5.35 3.47", "H -2.10 -6.24 3.73", "H -3.18 -6.63 2.39", "C -0.27 -0.44 3.23", "C 0.14 -1.89 3.25", "O -0.83 -2.73 2.59", "H -0.38 -0.06 2.20", "H -1.23 -0.27 3.72", "H 0.50 0.17 3.71", "H 1.09 -2.04 2.74", "H 0.25 -2.25 4.28", "C -1.48 -5.47 6.72", "C -1.57 -4.08 6.11", "O -1.24 -4.14 4.73", "H -0.49 -5.89 6.56", "H -1.67 -5.42 7.79", "H -2.22 -6.14 6.27", "H -2.57 -3.66 6.24", "H -0.86 -3.41 6.60"], "nearest_atoms_of_the_slab": ["Ru 0.00 0.00 0.00", "O 2.72 -1.55 1.24", "Ru -2.70 -4.68 0.07", "O -5.40 -6.24 1.22", "Ru -1.25 -2.39 0.16", "Ru -3.97 -7.07 0.08", "O -2.76 -1.53 1.19", "Ru -4.15 -2.38 0.06", "Ru 1.30 -2.39 0.06", "Ru -1.42 -7.07 0.08", "Ru -2.71 0.10 0.07", "Ru -5.40 -0.01 -0.01", "Ru 0.03 -4.60 0.08", "O -0.01 -6.24 1.23", "Ru -6.67 -2.39 0.08", "Ru -5.41 -4.59 0.08", "Ru -1.43 2.29 0.08", "Ru -2.69 -9.26 0.09", "Ru -3.97 2.28 0.09"]}}, "as_the_other_functionals_relaxed_it": {"rev-vdW-DF2": {"lattice_longer_by_percent": 0.5, "binding": "1 of its O is bonded to 1 Ru of the surface.", "bond_from_its_O_to_Ru_ang": 2.47}, "vdW-DF2": {"lattice_longer_by_percent": 3.6, "binding": "No atom of it is within bonding distance of the surface, and it has no ordinary hydrogen bond.", "distance_from_its_O_to_Ru_ang": 2.83}}, "orbital_levels_from_the_vacuum_eV": {"about": "An empty level within 1.2 eV of the vacuum is left out.", "r²SCAN+rVV10": {"free_adsorbate": {"highest_filled": -6.66}}}, "runs_below": "They are those on the slab with its adsorbate, and any that ran out of memory. The references' had like inputs, and are left out with their warnings. The first steps were stopped after six on purpose, which the DFT code can call a failure.", "run_times": ["run in the DFT code that needed more memory, 2 runs: 47 to 458 s each on 8 vCPUs (AMD EPYC).", "relaxations with a learned potential, and not DFT (101 atoms): 48 s on one shared H100.", "search for poses with the learned potential PET-MAD-S 1.6.0 and D3 (101 atoms): 1,072 s on 16 vCPUs (Intel Xeon).", "r²SCAN+rVV10 first steps from several poses in the DFT code, 3 runs (101 atoms): 441 to 2,731 s each on 8 vCPUs (AMD EPYC, Intel Xeon).", "r²SCAN+rVV10 relaxation, 4 runs (101 atoms): 123 to 1,493 s each on 8 vCPUs (AMD EPYC, Intel Xeon).", "r²SCAN+rVV10 single point (101 atoms): 1,213 s on 16 vCPUs (Intel Xeon).", "r²SCAN+rVV10 single point, 3 runs (101 atoms): 433 to 1,921 s each on 8 vCPUs (AMD EPYC, Intel Xeon).", "rev-vdW-DF2 relaxation (101 atoms): 620 s on 8 vCPUs (Intel Xeon).", "rev-vdW-DF2 single point (101 atoms): 62 s on 16 vCPUs (AMD EPYC).", "vdW-DF2 relaxation (101 atoms): 828 s on 8 vCPUs (AMD EPYC).", "vdW-DF2 single point (101 atoms): 72 s on 16 vCPUs (AMD EPYC)."]}